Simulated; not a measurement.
{"formula": "LaRh2Sn4", "space_group": "Pnma", "property": "electric field gradients and quadrupole couplings", "method": {"name": "r²SCAN", "program": "dft", "known_error": "In our tests on 74 crystals, 83 quadrupole couplings of various elements lay typically 10% from the measured ones, and within 25% four times in five, though small ones can be far off."}, "notes": ["The gradients are for atoms at rest. Vzz is the tensor's principal value of largest size. A coupling is the size of eQVzz/h, for the isotope's tabulated quadrupole moment Q (Stone, IAEA, INDC(NDS)-0833, 2021). A site's number counts its element's sites in the structure's order.", "Spin–orbit coupling is left out, which can move the gradients at and beside Sn. In our tests it moved some heavy elements' by next to nothing, and Bi's in Bi₂Se₃ by over half."], "structure": {"cell": {"a": 18.62, "b": 4.544, "c": 7.204}, "sites": [["La", "4c", 0.1413, 0.25, 0.0002], ["Rh", "4c", 0.2122, 0.25, 0.5149], ["Rh", "4c", 0.4663, 0.25, 0.7525], ["Sn", "4c", 0.0673, 0.25, 0.478], ["Sn", "4c", 0.3039, 0.25, 0.2199], ["Sn", "4c", 0.3183, 0.25, 0.804], ["Sn", "4c", 0.4691, 0.25, 0.3648]], "relaxed_in": "r²SCAN", "starting_structure": "a calculated one from the Materials Project"}, "values": {"sites": {"La": {"Vzz_1e21_V_per_m2": 5.44, "asymmetry": 0.42, "Vzz_axis": "at 60° to its shortest bond (to Sn)", "isotope": "139La", "quadrupole_coupling_size_MHz": 27.1, "highest_NQR_line_MHz": 5.7}, "Rh1": {"Vzz_1e21_V_per_m2": 1.88, "asymmetry": 0.52}, "Rh2": {"Vzz_1e21_V_per_m2": 2.25, "asymmetry": 0.79}, "Sn1": {"Vzz_1e21_V_per_m2": -8.92, "asymmetry": 0.31}, "Sn2": {"Vzz_1e21_V_per_m2": 14.8, "asymmetry": 0.14}, "Sn3": {"Vzz_1e21_V_per_m2": 7.51, "asymmetry": 0.34}, "Sn4": {"Vzz_1e21_V_per_m2": 16.3, "asymmetry": 0.22}}}, "ground_state": {"method": "r²SCAN", "program": "dft", "energy_above_hull_meV_per_atom": 0, "magnetic_order": "none"}, "notes_on_the_results": {"notes": ["At Rh1, Rh2, Sn1, Sn2, Sn3 and Sn4, a coarser mesh of k-points may change the gradient by up to a quarter, or by 0.04 × 10²¹ V/m² where it is small."]}, "run_times": {"this_property": ["r²SCAN single point with electric field gradients, 2 runs (28 atoms): 24 s (100 k-points) and 44 s (160 k-points) on 16 vCPUs (AMD EPYC)."]}}